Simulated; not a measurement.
{"formula": "ScTe", "space_group": "P6_3/mmc", "property": "electric field gradients and quadrupole couplings", "method": {"name": "r²SCAN+rVV10", "program": "dft", "known_error": "In our tests on 74 crystals, 83 quadrupole couplings of various elements lay typically 10% from the measured ones, and within 25% four times in five, though small ones can be far off."}, "notes": ["The gradients are for atoms at rest. Vzz is the tensor's principal value of largest size. A coupling is the size of eQVzz/h, for the isotope's tabulated quadrupole moment Q (Stone, IAEA, INDC(NDS)-0833, 2021).", "Spin–orbit coupling is left out, which can move the gradients at and beside Te. In our tests it moved some heavy elements' by next to nothing, and Bi's in Bi₂Se₃ by over half."], "caution": "Some of these results are doubtful; see the notes after them.", "values": {"sites": {"Sc": {"Vzz_1e21_V_per_m2": -2.93, "asymmetry": 0.0, "Vzz_axis": "along c", "isotope": "45Sc", "quadrupole_coupling_size_MHz": 15.6, "highest_NQR_line_MHz": 3.34}, "Te": {"Vzz_1e21_V_per_m2": 2.91, "asymmetry": 0.0}}}, "structure": {"cell": {"a": 4.116, "c": 6.901}, "sites": [["Sc", "2a", 0, 0, 0], ["Te", "2c", "1/3", "2/3", 0.25]], "relaxed_in": "r²SCAN+rVV10", "starting_structure": "a calculated one from the Materials Project"}, "ground_state": {"method": "r²SCAN+rVV10", "program": "dft", "energy_above_hull_meV_per_atom": 0, "magnetic_order": "none"}, "notes_on_the_results": {"notes": ["At Te, a coarser mesh of k-points may change the gradient by up to a quarter, or by 0.04 × 10²¹ V/m² where it is small.", "The remaining notes are on the crystal's structure and ground state.", "Another structure of this formula, a measured one (COD 2018282) in space group P6_3/mmc too but with its atoms arranged differently, lies 17 meV per atom above the crystal."]}, "run_times": {"this_property": ["r²SCAN+rVV10 single point with electric field gradients (4 atoms, 11,664 k-points): 25 s on 16 vCPUs (AMD EPYC).", "r²SCAN+rVV10 single point with electric field gradients (4 atoms, 4,800 k-points): 23 s on 4 vCPUs (AMD EPYC).", "Together these used 8.2 vCPU-minutes."]}}